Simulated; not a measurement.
{"formula": "Ti9S2", "space_group": "I4_1/amd", "property": "relaxed structure and formation energy", "method": {"name": "r²SCAN", "program": "dft", "known_error": "On alloys and other crystals with few anions or none in our tests, it missed measured formation enthalpies by 0.05 eV per atom and volumes by 1.5% on average. Its competing phases and elements may have used any of our builds. Put on one zero, their energies agreed within 0.13 meV per atom in nine of ten, but about one magnetic run in fifty ended in another state."}, "notes": ["A learned potential took the relaxation's first steps, and DFT finished it. No distortion of lower symmetry was looked for, except any that an order of spins or orbitals brings, so the crystal may be unstable against one.", "The hull is built from a list of measured and predicted phases of these elements, in the same method. Most of those were relaxed by a learned potential and then loosely by DFT, which in a few left the potential's cell as it was.", "In our tests the cohesive energies of 22 transition metals missed by 0.4 eV per atom on average, and a compound carries its elements' errors in proportion.", "The states at the Fermi level are averaged over about 0.1 eV.", "A label such as Ti1 counts that element's sites, in the structure's order.", "The formation energy is relative to ω-Ti (lower in r²SCAN than its usual form) and orthorhombic S₈.", "r²SCAN can give a metal moments that are too large, or that the real one lacks, and can choose the wrong order."], "structure": {"origin_choice": 2, "cell": {"a": 8.985, "c": 17.561}, "sites": [["Ti", "8e", 0, 0.25, 0.0094], ["Ti", "16f", 0.1739, 0, 0], ["Ti", "16h", 0, 0.0329, 0.8558], ["Ti", "16h", 0, 0.0842, 0.5689], ["Ti", "16h", 0, 0.1046, 0.2994], ["S", "16g", 0.2745, 0.5245, 0.875]], "relaxed_in": "r²SCAN", "before_relaxation": {"source": "a guess, made by putting other elements into another crystal's structure, and relaxing or resizing it with learned potentials", "space_group": "I4_1/amd", "origin_choice": 2, "cell": {"a": 8.932, "c": 17.748}, "sites": [["Ti", "8e", 0, 0.25, 0.0096], ["Ti", "16f", 0.1745, 0, 0], ["Ti", "16h", 0, 0.0287, 0.8576], ["Ti", "16h", 0, 0.0849, 0.5678], ["Ti", "16h", 0, 0.102, 0.3], ["S", "16g", 0.2748, 0.5248, 0.875]]}}, "values": {"formation_energy_eV_per_atom": -0.648, "energy_above_hull_meV_per_atom": 21, "cohesive_energy_eV_per_atom": 5.02, "band_gap_eV": 0.0, "states_at_fermi_level_per_eV_per_atom": 0.78, "unenhanced_sommerfeld_coefficient_mJ_per_K2_per_mol_of_atoms": 1.83, "density_g_per_cm3": 4.64, "volume_Å3_per_atom": 16.11, "magnetic_order": "ferromagnetic", "kind_of_order_is_decided_in_this_method": true, "net_moment_μB_per_formula_unit": 0.5, "dimensions_of_bonding": 3, "is_polar": false, "nearest_neighbours_Å": {"Ti–S": 2.38, "Ti–Ti": 2.61}, "neighbours": {"Ti1": "14 Ti (6 at 2.74 to 2.81 and 8 at 3.26 to 3.47 Å)", "Ti2": "2 S at 2.38 Å (135° apart) and 11 Ti at 2.74 to 3.26 Å", "Ti3": "2 S at 2.54 Å (152° apart) and 12 Ti at 2.81 to 3.47 Å", "Ti4": "2 S at 2.46 Å (111° apart) and 12 Ti at 2.85 to 3.36 Å", "Ti5": "2 S at 2.53 Å and 12 Ti at 2.61 to 3.29 Å", "S": "8 Ti at 2.38 to 2.54 Å"}, "lowest_mixture_of_other_formulas": [{"formula": "Ti3S", "space_group": "Cmcm", "share_of_atoms": 0.727, "formation_energy_eV_per_atom": -0.92, "structure_is_from": "Alexandria"}, {"formula": "Ti", "share_of_atoms": 0.273}], "energy_above_that_mixture_meV_per_atom": 21}, "notes_on_the_results": {"notes": ["Another structure of this formula, one built by analogy in space group Pbam, lies 16 meV per atom above the crystal.", "The relaxed crystal is itself among the listed phases, one built by analogy with a form of Zr₉S₂."]}, "run_times": {"relaxation_and_ground_state": ["The learned potential PET-MAD, first guess at the structure, which DFT may not use (44 atoms): 9 s on 4 vCPUs (Intel Xeon).", "r²SCAN single point, 13 runs: from 13 s (44 atoms, 16 k-points, spin-polarised) to 9.2 min (88 atoms, 32 k-points, spin-polarised, light settings) on 16 vCPUs, summing to 31 min.", "r²SCAN relaxation, 3 runs (spin-polarised): from 1.7 min (44 atoms, 75 k-points, 6 steps) to 3.5 min (88 atoms, 36 k-points, 4 steps) on 16 vCPUs, summing to 7.6 min.", "r²SCAN single point (44 atoms, 75 k-points, spin-polarised, light settings): 3.4 min on 16 vCPUs (AMD EPYC).", "r²SCAN single point with band energies (44 atoms, 128 k-points, bands at 38 k-points, spin-polarised): 3.7 min on 16 vCPUs (Intel Xeon).", "Together these used 12 vCPU-hours."]}}